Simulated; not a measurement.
{"formula": "Li2Cr2TiS6", "space_group": "C2/m", "property": "relaxed structure and formation energy", "method": {"name": "r²SCAN", "program": "dft", "known_error": "On compounds other than oxides and halides in our tests, it missed measured formation enthalpies by 0.06 eV per atom and volumes by 1.6% on average. Its competing phases and elements may have used any of our builds. Put on one zero, their energies agreed within 0.13 meV per atom in nine of ten, but about one magnetic run in fifty ended in another state."}, "notes": ["A learned potential took the relaxation's first steps, and DFT finished it. No distortion of lower symmetry was looked for, except any that an order of spins or orbitals brings, so the crystal may be unstable against one.", "The hull is built from a list of measured and predicted phases of these elements, in the same method. Most of those were relaxed by a learned potential and then loosely by DFT, which in a few left the potential's cell as it was.", "In our tests the cohesive energies of 22 transition metals missed by 0.4 eV per atom on average, and a compound carries its elements' errors in proportion.", "A label such as S1 counts that element's sites, in the structure's order.", "The formation energy is relative to bcc Li, antiferromagnetic bcc Cr, ω-Ti (lower in r²SCAN than its usual form) and orthorhombic S₈.", "Our list of phases has no other structure of this formula, so none was compared.", "Its gap is called direct or indirect in the zone of the magnetic cell, which is twice as large as the crystal's primitive cell and folds its bands.", "r²SCAN can choose the wrong magnetic order, or give one to a crystal that really has none."], "caution": "Some of these results are doubtful; see the notes after them.", "structure": {"cell": {"a": 6.012, "b": 10.333, "c": 6.418, "beta": 108.09}, "sites": [["Li", "4g", 0, 0.1666, 0], ["Cr", "4h", 0, 0.3349, 0.5], ["Ti", "2c", 0, 0, 0.5], ["S", "4i", 0.2572, 0, 0.2733], ["S", "8j", 0.2419, 0.1693, 0.7229]], "relaxed_in": "r²SCAN", "before_relaxation": {"source": "a calculated one from the Alexandria database", "space_group": "C2/m", "cell": {"a": 5.996, "b": 10.371, "c": 6.442, "beta": 108.21}, "sites": [["Li", "4g", 0, 0.1659, 0], ["Cr", "4h", 0, 0.3331, 0.5], ["Ti", "2c", 0, 0, 0.5], ["S", "4i", 0.2609, 0, 0.2757], ["S", "8j", 0.2435, 0.1698, 0.7234]]}}, "values": {"formation_energy_eV_per_atom": -1.346, "energy_above_hull_meV_per_atom": 7, "cohesive_energy_eV_per_atom": 4.3, "band_gap_eV": 1.09, "gap_is_direct": true, "least_direct_gap_eV": 1.09, "density_g_per_cm3": 3.14, "volume_Å3_per_atom": 17.23, "magnetic_order": "antiferromagnetic", "kind_of_order_is_decided_in_this_method": true, "net_moment_μB_per_formula_unit": 0.0, "dimensions_of_bonding": 3, "is_polar": false, "nearest_neighbours_Å": {"Cr–S": 2.41, "Ti–S": 2.43, "Li–S": 2.59}, "neighbours": {"Li": "6 S (2 at 2.59, 2 at 2.60 and 2 at 2.62 Å) [LiS₆ octahedron, angles 82 to 98°]", "Cr": "6 S (2 at 2.41 and 4 at 2.42 Å) [CrS₆ octahedron]", "Ti": "6 S (2 at 2.43 and 4 at 2.44 Å) [TiS₆ octahedron]", "S1": "2 Cr at 2.42 Å, 1 Ti at 2.43 Å and 2 Li at 2.60 Å", "S2": "2 Cr at 2.41 and 2.42 Å, 1 Ti at 2.44 Å and 2 Li at 2.59 and 2.62 Å"}, "shortest_distances_of_other_pairs_Å": {"Cr–Cr": 3.41, "Li–Li": 3.44, "Cr–Ti": 3.46, "Li–Ti": 3.64, "Li–Cr": 3.65}, "lowest_mixture_of_other_formulas": [{"formula": "LiCrS2", "space_group": "P-3m1", "share_of_atoms": 0.727, "formation_energy_eV_per_atom": -1.299, "structure_is_from": "the Materials Project"}, {"formula": "TiS2", "space_group": "P-3m1", "share_of_atoms": 0.273, "formation_energy_eV_per_atom": -1.498, "structure_is_from": "the Materials Project"}], "energy_above_that_mixture_meV_per_atom": 7}, "notes_on_the_results": {"notes": ["Through its 6 S, Li shares edges with 3 Li, 4 Cr and 2 Ti, and corners with 4 Cr and 2 Ti. Through its 6 S, Cr shares edges with 4 Li, 3 Cr and 3 Ti, and corners with 4 Li. Through its 6 S, Ti shares edges with 4 Li and 6 Cr, and corners with 4 Li.", "Without a U, the gap in r²SCAN of a compound with moments on an open d shell can be several times too narrow."]}, "run_times": {"relaxation_and_ground_state": ["The learned potential PET-OMat, first guess at the structure, which DFT may not use (11 atoms): 7 s on 4 vCPUs (Intel Xeon).", "r²SCAN single point, 5 runs (11 atoms): from 6 s (63 k-points, light settings) to 15 s (63 k-points, spin-polarised, light settings) on 4 vCPUs (Intel Xeon), summing to 57 s.", "r²SCAN single point, 13 runs (spin-polarised): from 4 s to 22 s (both of those: 22 atoms, 32 k-points, light settings) on 16 vCPUs, summing to 2.5 min.", "r²SCAN relaxation, 2 runs (spin-polarised): 12 s (11 atoms, 96 k-points, 6 steps) and 27 s (22 atoms, 32 k-points, 5 steps) on 16 vCPUs (Intel Xeon).", "r²SCAN single point with band energies, 2 runs (22 atoms, 96 k-points, spin-polarised): 45 s (bands at 86 k-points) and 51 s (bands at 5 k-points) on 16 vCPUs (Intel Xeon).", "Together these used 80 vCPU-minutes."]}}